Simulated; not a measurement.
{"formula": "BaPt4As6", "space_group": "C2/c", "property": "surface energy and band edges", "of": {"face": "(1 1 -1)", "terminations": ["half a plane of Ba, with As at 0.26 Å beneath it as cut", "half a plane of Ba, with As at 0.16 Å beneath it as cut"]}, "method": {"name": "r²SCAN on a slab", "program": "dft", "known_error": "In our r²SCAN tests on ten faces, ionisation energies were 0.8 eV too low on average and up to 1.7 (MgO and ZnO), and seven faces' affinities 0.4 eV off on average and up to 1.2; the surface energy is untested."}, "notes": ["The band edges given are the crystal's own.", "Broken As–As bonds may be left dangling, and a face that rebonds can have a far lower energy and other band edges.", "The surface stress is rough: in our test on one face of a metal, it went from 0.8 to 1.9 N/m with the mesh and the thickness.", "The cut leaves half of one plane on each side, and a face that ends in a whole plane can have very different values.", "The slab's two sides differ, so its energy and stress are their means, and any pair of numbers is in the order of the terminations.", "The slab is bare and stoichiometric. A learned potential (PET-OMat) chose its cut and starting positions, from which r²SCAN relaxed it, with its middle held. A reconstruction may have been missed.", "The values leave out spin–orbit coupling."], "caution": "Some of these results are doubtful; see the notes after them.", "structure": {"cell": {"a": 8.756, "b": 8.383, "c": 12.067, "beta": 90.7}, "sites": [["Ba", "4e", 0, 0.1029, 0.25], ["Pt", "4a", 0, 0, 0], ["Pt", "4b", 0, 0.5, 0], ["Pt", "8f", 0.2144, 0.2071, 0.7503], ["As", "8f", 0.1143, 0.4787, 0.6916], ["As", "8f", 0.1319, 0.2461, 0.9458], ["As", "8f", 0.2496, 0.3722, 0.4447]], "relaxed_in": "r²SCAN", "starting_structure": "a calculated one from the Materials Project", "slab": {"atoms": 132, "thickness_A": 16.3, "surface_cell": {"a": 12.12, "b": 13.46, "gamma": 89.3}}}, "values": {"mean_surface_energy_J_per_m2": 1.31, "ionisation_energy_eV": [4.14, 4.32], "electron_affinity_eV": [3.75, 3.94], "work_function_eV": [4.06, 4.25], "mean_tensile_surface_stress_averaged_over_directions_N_per_m": 1.0, "outer_atoms_move_out_from_slab_middle_A": [{"Ba": -0.26}, {"Ba": -0.06}]}, "ground_state": {"method": "r²SCAN", "program": "dft", "energy_above_hull_meV_per_atom": 0, "magnetic_order": "none"}, "notes_on_the_results": {"notes": ["The slab has next to no gap, because its faces have states of their own or charge passes between them. Moments or a larger reconstruction could open a gap and lower the energy.", "HSE06 wasn't run on this slab, and so gives no band edges, but it gives the crystal a gap of 0.57 eV.", "The cut breaks 8.6 Pt–As (2.46 to 2.54 Å), 2.5 As–As (2.45 to 2.46 Å) and 1.2 Ba–As (3.51 Å) bonds per nm², besides 4.9 Ba–Pt (2.97 to 3.21 Å) contacts, for the two new faces together.", "Another cut of this face, which the learned potential puts about as low or lower, wasn't calculated to the end or failed a check.", "The remaining notes are on the crystal's structure and ground state.", "In r²SCAN, a gap as narrow as this crystal's is often half the real one, or less."]}, "run_times": {"this_property": ["The learned potential PET-OMat, first guess at the structure, which DFT may not use (22 atoms): 7 s on 4 vCPUs (AMD EPYC).", "The learned potential PET-OMat, screening and relaxations of candidate slabs, 3 runs (at most 128 atoms): from 65 s (1 face) to 5.7 min (13 faces) on 16 vCPUs (Intel Xeon), summing to 8.8 min.", "r²SCAN single point, 22 runs: from 7 s (22 atoms, 75 k-points) to 13 min (88 atoms, 25 k-points, cell with vacuum) on 16 vCPUs, summing to 76 min.", "r²SCAN single point, 2 runs (132 atoms, 25 k-points, cell with vacuum): 5.5 to 8.1 min each on 32 vCPUs.", "r²SCAN single point (44 atoms, 4 k-points, cell with vacuum): 72 s on 4 vCPUs (Intel Xeon).", "r²SCAN relaxation in a fixed cell, 8 runs (cell with vacuum): from 57 s (44 atoms, 9 k-points, 7 steps) to 20 min (132 atoms, 9 k-points, 6 steps) on 16 vCPUs, summing to 51 min.", "r²SCAN single point with band energies (132 atoms, 25 k-points, bands at 14 k-points, cell with vacuum): 22 min on 32 vCPUs (Intel Xeon).", "r²SCAN single point with band energies (88 atoms, 16 k-points, bands at 16 k-points, cell with vacuum): 6.4 min on 16 vCPUs (Intel Xeon).", "r²SCAN single point with band energies, 2 runs (22 atoms, 48 k-points, bands at 1 k-point): 14 to 15 s each on 4 vCPUs (AMD EPYC).", "HSE06 single point with band energies (22 atoms, 48 k-points, bands at 5 k-points): 3.3 min on 32 vCPUs (AMD EPYC).", "HSE06 single point (44 atoms, 4 k-points, cell with vacuum): 3.9 min on 16 vCPUs (Intel Xeon).", "Together these used 60 vCPU-hours.", "These runs were for 6 cuts of its faces together."]}}